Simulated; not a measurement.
{"series": "Mn adatoms at steps of Ni", "what_changes": "the step", "about": "These values are gathered from the members' own records, and the series may have further members that aren't given here. A pair of members is compared in the methods that have both. The methods disagree on it if two put it in opposite orders, each by more than any stated margin, and it's otherwise too close to tell if one is within that margin. Signs are counted likewise. A percentage is null where the mean size is within the margin. Agreement between methods doesn't show that they're right.", "quantities": [{"quantity": "barrier for hopping along the step's foot, in eV", "methods_and_checks": ["Plane-wave PAW in the DFT code. Sites and paths were searched on a learned potential that was corrected to each member's first method, and were converged in every semilocal one, while any hybrid's values are single points. The steps lie only four to six rows apart, and wider terraces weren't tried. That, the slab's thinness and its k-mesh can each move a small value by a large part of itself. A barrier for hopping is the highest saddle on the lowest route that was found from the adatom's lowest site to a copy of it, less that site's energy. Against 5 measured barriers along steps, r²SCAN+rVV10's median error is 35% (0.27 eV), and against 10 measured Ehrlich–Schwoebel barriers it is 0.15 eV (120% of their mean size), with 0.68 eV the worst. PBEsol's are 39% and 136%, and RPBE's 30% and 98%. Always guessing the median measured value would err by 18% and 0.05 eV (44%), so both miss our marks. It was noticed afterwards that one measured descent probably counts from a trap at the step's brink. Counted so, r²SCAN+rVV10's median error falls to 0.10 eV (85%), which still misses. Real steps have kinks, at which descent can be easier."], "members": [{"member": "a B step (with a triangular microfacet) of Ni(111)", "RPBE": 0.188, "r²SCAN+rVV10": 0.178}, {"member": "a close-packed step of Ni(100)", "RPBE": 0.293, "r²SCAN+rVV10": 0.365}, {"member": "an A step (with a square microfacet) of Ni(111)", "RPBE": 0.249, "r²SCAN+rVV10": 0.234}], "agreement": {"margin": 0.02, "r²SCAN+rVV10 against RPBE": {"on_each_member's_sign": {"agree": 3, "disagree": 0}, "on_each_pair's_order": {"agree": 3, "disagree": 0}, "mean_difference": 0.0157, "mean_absolute_difference_as_percent_of_the_mean_size": 13.3, "mean_absolute_difference_in_changes_between_members_as_percent_of_their_mean_size": 82.9}}}, {"quantity": "Ehrlich–Schwoebel barrier, by a hop, in eV", "methods_and_checks": ["Plane-wave PAW in the DFT code. Sites and paths were searched on a learned potential that was corrected to each member's first method, and were converged in every semilocal one, while any hybrid's values are single points. The steps lie only four to six rows apart, and wider terraces weren't tried. That, the slab's thinness and its k-mesh can each move a small value by a large part of itself. An Ehrlich–Schwoebel barrier is the descent's saddle less that of the terrace's hop. Against 5 measured barriers along steps, r²SCAN+rVV10's median error is 35% (0.27 eV), and against 10 measured Ehrlich–Schwoebel barriers it is 0.15 eV (120% of their mean size), with 0.68 eV the worst. PBEsol's are 39% and 136%, and RPBE's 30% and 98%. Always guessing the median measured value would err by 18% and 0.05 eV (44%), so both miss our marks. It was noticed afterwards that one measured descent probably counts from a trap at the step's brink. Counted so, r²SCAN+rVV10's median error falls to 0.10 eV (85%), which still misses. Real steps have kinks, at which descent can be easier."], "members": [{"member": "a B step (with a triangular microfacet) of Ni(111)", "RPBE": 0.605}, {"member": "a close-packed step of Ni(100)", "RPBE": 0.388, "r²SCAN+rVV10": 0.726}, {"member": "an A step (with a square microfacet) of Ni(111)", "RPBE": 0.542, "r²SCAN+rVV10": 0.612}]}, {"quantity": "Ehrlich–Schwoebel barrier, by exchange, in eV", "methods_and_checks": ["Plane-wave PAW in the DFT code. Sites and paths were searched on a learned potential that was corrected to each member's first method, and were converged in every semilocal one, while any hybrid's values are single points. The steps lie only four to six rows apart, and wider terraces weren't tried. That, the slab's thinness and its k-mesh can each move a small value by a large part of itself. An Ehrlich–Schwoebel barrier is the descent's saddle less that of the terrace's hop. Against 5 measured barriers along steps, r²SCAN+rVV10's median error is 35% (0.27 eV), and against 10 measured Ehrlich–Schwoebel barriers it is 0.15 eV (120% of their mean size), with 0.68 eV the worst. PBEsol's are 39% and 136%, and RPBE's 30% and 98%. Always guessing the median measured value would err by 18% and 0.05 eV (44%), so both miss our marks. It was noticed afterwards that one measured descent probably counts from a trap at the step's brink. Counted so, r²SCAN+rVV10's median error falls to 0.10 eV (85%), which still misses. Real steps have kinks, at which descent can be easier."], "members": [{"member": "a B step (with a triangular microfacet) of Ni(111)", "RPBE": 0.34}, {"member": "a close-packed step of Ni(100)", "RPBE": 0.395, "r²SCAN+rVV10": 0.66}, {"member": "an A step (with a square microfacet) of Ni(111)", "RPBE": 0.557, "r²SCAN+rVV10": 0.669}]}, {"quantity": "energy at the step's foot, from the terrace, in eV", "methods_and_checks": ["Plane-wave PAW in the DFT code. Sites and paths were searched on a learned potential that was corrected to each member's first method, and were converged in every semilocal one, while any hybrid's values are single points. The steps lie only four to six rows apart, and wider terraces weren't tried. That, the slab's thinness and its k-mesh can each move a small value by a large part of itself. It is negative where the step's foot binds the adatom more strongly than the terrace does. It wasn't checked against measurements."], "members": [{"member": "a B step (with a triangular microfacet) of Ni(111)", "RPBE": -0.572}, {"member": "a close-packed step of Ni(100)", "RPBE": -0.427, "r²SCAN+rVV10": -0.391}, {"member": "an A step (with a square microfacet) of Ni(111)", "RPBE": -0.729}]}, {"quantity": "adsorption energy at the step's foot, in eV", "methods_and_checks": ["Plane-wave PAW in the DFT code. Sites and paths were searched on a learned potential that was corrected to each member's first method, and were converged in every semilocal one, while any hybrid's values are single points. The steps lie only four to six rows apart, and wider terraces weren't tried. That, the slab's thinness and its k-mesh can each move a small value by a large part of itself. An adsorption energy is from the clean slab and the free atom, and is negative where the atom binds. Against 26 measured adsorption energies of metal atoms, nearly all on metals, r²SCAN+rVV10's median error is 26% (0.53 eV; always guessing the measured median gives 15%), and it binds too strongly in 21. That misses our mark of 10%."], "members": [{"member": "a B step (with a triangular microfacet) of Ni(111)", "RPBE": -3.411, "r²SCAN+rVV10": -3.998}, {"member": "a close-packed step of Ni(100)", "RPBE": -3.576, "r²SCAN+rVV10": -4.21}, {"member": "an A step (with a square microfacet) of Ni(111)", "RPBE": -3.583, "r²SCAN+rVV10": -4.202}], "agreement": {"margin": 0.02, "r²SCAN+rVV10 against RPBE": {"on_each_member's_sign": {"agree": 3, "disagree": 0}, "on_each_pair's_order": {"agree": 2, "disagree": 0, "too_close_to_tell": 1}, "mean_difference": -0.613, "mean_absolute_difference_as_percent_of_the_mean_size": 17.4, "mean_absolute_difference_in_changes_between_members_as_percent_of_their_mean_size": 27.3}}}]}